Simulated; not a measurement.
{"formula": "Rb3CrBr6", "space_group": "R-3c", "property": "refractive index and optical absorption", "method": {"name": "r²SCAN+U+rVV10 by independent particles, moved to HSE06's gap, without excitons, local fields, phonons or spin–orbit coupling", "program": "dft", "known_error": "We have no test on magnets, and in our tests on 54 other crystals with direct gaps over 1.2 eV, it missed the refractive index measured below the gap by 3% on average."}, "notes": ["In a magnet one shift for all transitions is crude, and those within an ion's own shell, which colour many such crystals, are missing.", "The onsets share the error of HSE06's gap. In our tests on 44 magnetic insulators of 3d metals, HSE06 missed the measured gap, mostly an edge of absorption, by 0.7 eV on average, and was usually too wide.", "Coordinates of k are in the reciprocal axes of the conventional cell.", "The remaining notes are on the crystal's structure and ground state.", "In our tests on five chlorides and bromides, the gap in r²SCAN with a U was up to 1.5 eV too narrow.", "r²SCAN+U+rVV10 can choose the wrong magnetic order, or give one to a crystal that really has none."], "caution": "The crystal's structure or ground state is in some doubt; see the notes after the results.", "structure": {"cell": {"a": 12.679, "c": 15.073}, "sites": [["Rb", "18e", 0.3671, 0, 0.25], ["Cr", "6b", 0, 0, 0], ["Br", "36f", 0.0214, 0.1716, 0.4008]], "relaxed_in": "r²SCAN+U+rVV10 (U = 1 eV on Cr)", "starting_structure": "a calculated one from the Alexandria database"}, "values": {"refractive_index_at_long_wavelengths": 1.77, "electronic_permittivity": 3.14, "refractive_index_at_589_nm": 1.83, "birefringence_at_long_wavelengths": 0.009, "birefringence_at_589_nm": 0.009, "abbe_number": 16, "onset_of_direct_absorption_at_1_per_μm_eV": 3.33, "onset_above_band_gap_eV": 0.18, "onset_of_direct_absorption_at_10_per_μm_eV": 3.55, "direct_absorption_at_589_nm_per_μm": 0, "efficiency_of_an_ideal_solar_cell_0.5_μm_thick_by_direct_absorption_percent": 2.1}, "ground_state": {"method": "r²SCAN+U+rVV10", "program": "dft", "energy_above_hull_meV_per_atom": 18, "magnetic_order": "ferromagnetic", "kind_of_order_is_decided_in_this_method": false}, "notes_on_the_results": {"notes": ["Every transition is moved up by 0.93 eV, which makes the least direct gap 3.21 eV, as in HSE06. The band gap in HSE06 is 3.15 eV, and without a phonon or the flip of a spin nothing is absorbed between the two.", "The transition across r²SCAN+U+rVV10's least direct gap, at the zone-boundary point k = (0.5, 0.5, 0), is forbidden or nearly so: its Kane energy 2|p|²/m is under 0.01 eV. The first transition at that point whose mean Kane energy is 1 eV or more lies 1.95 eV higher.", "The polarisations' onsets lie close together: their spread, from where one reaches 1 per μm to where all do, is 0.02 eV.", "Up to 10 eV, the mean ε₂, smoothed by 0.1 eV, has peaks of 1.7 at 3.8 eV, 5.4 at 5.5 eV, 2.4 at 7.1 eV and 2.9 at 8.6 eV.", "Sunlight (AM1.5G) offers 1.2 mA/cm² above the band gap of 3.15 eV, of which a film 500 nm thick on a mirror, with no reflection at its front, absorbs 0.8 by direct transitions. With only the radiative loss of a perfect absorber with that gap, a film's efficiency would be 2.1%.", "The remaining notes are on the crystal's structure and ground state.", "The magnetic order is undecided, since the lowest states are too close to rank with confidence. The spins lie 7.5 Å or more apart and hardly couple, so they would be paramagnetic at all but the lowest temperatures."]}, "run_times": {"this_property": ["HSE06 single point with band energies (20 atoms, 3×3×3 k-mesh, bands at 3 k-points, spin-polarised): 88 s on 32 vCPUs (Intel Xeon).", "r²SCAN+U+rVV10 single point with independent-particle optics (20 atoms, 128 k-points, 215 bands, k·p interpolation between the k-points, spin-polarised): 2.4 min on 16 vCPUs (Intel Xeon).", "r²SCAN+U+rVV10 single point with independent-particle optics (20 atoms, 128 k-points, 1 k-point for the optics, 51 empty bands, spin-polarised): 1.9 min on 16 vCPUs (Intel Xeon).", "Together these used 2.0 vCPU-hours."]}}